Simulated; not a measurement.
{"formula": "Y3Mg3RhGa2", "space_group": "P-62m", "property": "relaxed structure and formation energy", "method": {"name": "r²SCAN", "program": "dft", "known_error": "On alloys and other crystals with few anions or none in our tests, it missed measured formation enthalpies by 0.05 eV per atom and volumes by 1.5% on average. Its competing phases and elements may have used any of our builds. Put on one zero, their energies agreed within 0.13 meV per atom in nine of ten, but about one magnetic run in fifty ended in another state."}, "notes": ["A learned potential took the relaxation's first steps, and DFT finished it. No distortion of lower symmetry was looked for, except any that an order of spins or orbitals brings, so the crystal may be unstable against one.", "The hull is built from a list of measured and predicted phases of these elements, in the same method. Most of those were relaxed by a learned potential and then loosely by DFT, which in a few left the potential's cell as it was.", "In our tests the cohesive energies of 22 transition metals missed by 0.4 eV per atom on average, and a compound carries its elements' errors in proportion.", "The states at the Fermi level are averaged over about 0.1 eV.", "The formation energy is relative to hcp Y (ferromagnetic in r²SCAN, unlike the real metal; the moments lower that metal by about 40 meV per Y atom), hcp Mg, fcc Rh and α-Ga.", "Our list of phases has no other structure of this formula, so none was compared."], "values": {"formation_energy_eV_per_atom": -0.583, "energy_above_hull_meV_per_atom": 26, "cohesive_energy_eV_per_atom": 3.76, "band_gap_eV": 0.0, "states_at_fermi_level_per_eV_per_atom": 0.72, "unenhanced_sommerfeld_coefficient_mJ_per_K2_per_mol_of_atoms": 1.69, "density_g_per_cm3": 4.88, "volume_Å3_per_atom": 21.99, "magnetic_order": "none", "dimensions_of_bonding": 3, "is_polar": false, "nearest_neighbours_Å": {"Mg–Rh": 2.76, "Mg–Ga": 2.84, "Y–Rh": 2.98}, "neighbours": {"Y": "1 Rh at 2.98 Å, 4 Ga at 3.08 Å and 6 Mg (2 at 3.36 and 4 at 3.37 Å)", "Mg": "2 Rh at 2.76 Å, 2 Ga at 2.84 Å, 2 Mg at 3.00 Å and 6 Y (2 at 3.36 and 4 at 3.37 Å)", "Rh": "6 Mg at 2.76 Å and 3 Y at 2.98 Å", "Ga": "3 Mg at 2.84 Å and 6 Y at 3.08 Å"}, "shortest_distances_of_other_pairs_Å": {"Y–Y": 3.82}, "lowest_mixture_of_other_formulas": [{"formula": "YMgGa", "space_group": "P-62m", "share_of_atoms": 0.667, "formation_energy_eV_per_atom": -0.58, "structure_is_from": "the Materials Project"}, {"formula": "YMgRh", "space_group": "Pnma", "share_of_atoms": 0.333, "formation_energy_eV_per_atom": -0.664, "structure_is_by_analogy": true}], "energy_above_that_mixture_meV_per_atom": 26}, "structure": {"cell": {"a": 7.285, "c": 4.306}, "sites": [["Y", "3f", 0.4086, 0, 0], ["Mg", "3g", 0.7625, 0, 0.5], ["Rh", "1a", 0, 0, 0], ["Ga", "2d", "1/3", "2/3", 0.5]], "relaxed_in": "r²SCAN", "before_relaxation": {"source": "a calculated one from the Open Quantum Materials Database", "space_group": "P-62m", "cell": {"a": 7.321, "c": 4.302}, "sites": [["Y", "3f", 0.4083, 0, 0], ["Mg", "3g", 0.7619, 0, 0.5], ["Rh", "1a", 0, 0, 0], ["Ga", "2d", "1/3", "2/3", 0.5]]}}, "notes_on_the_results": {"notes": ["No lower state came from starting with parallel or opposed spins. The first, coarse run had moments, which died in the relaxation."]}, "run_times": {"relaxation_and_ground_state": ["The learned potential PET-MAD, first guess at the structure, which DFT may not use (9 atoms): 15 s on 4 vCPUs (AMD EPYC).", "r²SCAN single point, 9 runs: from 7 s (9 atoms, 200 k-points, light settings) to 38 s (18 atoms, 100 k-points, spin-polarised, light settings) on 4 vCPUs (AMD EPYC), summing to 3.4 min.", "r²SCAN single point, 3 runs (18 atoms, 144 k-points, spin-polarised, light settings): 22 to 54 s each on 16 vCPUs (AMD EPYC), summing to 1.7 min.", "r²SCAN relaxation, 2 runs (9 atoms, 225 k-points, spin-polarised, 5 steps): 14 to 15 s each on 16 vCPUs (AMD EPYC).", "r²SCAN single point with band energies (9 atoms, 324 k-points, bands at 116 k-points): 6 s on 16 vCPUs (AMD EPYC).", "Together these used 51 vCPU-minutes."]}}